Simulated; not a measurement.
{"formula": "SrSiN2", "space_group": "P2_1/c", "property": "electric field gradients and quadrupole couplings", "method": {"name": "r²SCAN", "program": "dft", "known_error": "In our tests on 74 crystals, 83 quadrupole couplings of various elements lay typically 10% from the measured ones, and within 25% four times in five, though small ones can be far off."}, "notes": ["The gradients are for atoms at rest. Vzz is the tensor's principal value of largest size. A coupling is the size of eQVzz/h, for the isotope's tabulated quadrupole moment Q (Stone, IAEA, INDC(NDS)-0833, 2021). A site's number counts its element's sites in the structure's order.", "The remaining notes are on the crystal's structure and ground state.", "The gap in r²SCAN is typically 20 to 30% too narrow, by our tests."], "caution": "Some of these results are doubtful; see the notes after them.", "values": {"sites": {"Sr": {"Vzz_1e21_V_per_m2": -9.23, "asymmetry": 0.92, "isotope": "87Sr", "quadrupole_coupling_size_MHz": 68.1, "highest_NQR_line_MHz": 10.5}, "Si": {"Vzz_1e21_V_per_m2": 1.91, "asymmetry": 0.11}, "N1": {"Vzz_1e21_V_per_m2": -1.89, "asymmetry": 0.45, "Vzz_axis": "at 78° to its shortest bond (to Si)", "isotope": "14N", "quadrupole_coupling_size_MHz": 0.933, "highest_NQR_line_MHz": 0.804}, "N2": {"Vzz_1e21_V_per_m2": 2.02, "asymmetry": 0.49, "Vzz_axis": "at 33° to its shortest bond (to Si)", "isotope": "14N", "quadrupole_coupling_size_MHz": 0.996, "highest_NQR_line_MHz": 0.868}}}, "structure": {"cell": {"a": 5.994, "b": 7.274, "c": 5.509, "beta": 113.49}, "sites": [["Sr", "4e", 0.1617, 0.0707, 0.3241], ["Si", "4e", 0.3926, 0.6413, 0.4343], ["N", "4e", 0.282, 0.7274, 0.1188], ["N", "4e", 0.2932, 0.0899, 0.9162]], "relaxed_in": "r²SCAN", "starting_structure": "a measured one from the Crystallography Open Database"}, "ground_state": {"method": "r²SCAN", "program": "dft", "energy_above_hull_meV_per_atom": 0, "magnetic_order": "none"}, "notes_on_the_results": {"notes": ["By Löwdin's projections, N1's p orbital along the axis of Vzz holds 1.57 electrons, and the two across it 1.48 each on average; N2's p orbital along the axis of Vzz holds 1.42 electrons, and the two across it 1.53 each on average. These counts move charge from anions to cations, so they compare only between sites with like neighbours, and to about 0.03 electron. So small an imbalance says little about the gradient.", "Where the asymmetry is near 1, Vzz's sign and axis say little."]}, "run_times": {"this_property": ["r²SCAN single point with electric field gradients (16 atoms, 180 k-points): 7 s on 16 vCPUs (Intel Xeon).", "r²SCAN single point (16 atoms, 180 k-points): 5 s on 16 vCPUs (AMD EPYC).", "Together these used 3.2 vCPU-minutes."]}}